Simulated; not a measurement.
{"formula": "Ba2LaPt", "space_group": "P4/nmm", "property": "orbital make-up of the electronic states", "method": {"name": "r²SCAN, with Löwdin's projections of the states", "program": "our DFT code", "known_error": "In our tests on 61 crystals, our DFT code and VASP agreed within 0.05 eV on a centre and 1 point on a share nine times in ten, but another choice of orbitals often changes a share by 10 to 60% of itself, and typically moves a centre by 0.1 eV, or by 0.3 for an early metal's d and 0.7 for a metal's p."}, "notes": ["Our DFT code projects the states on free atoms' orbitals, made orthogonal by Löwdin's method, and our own script averages over energy, so counts and shares are approximate.", "A shell's centre is the mean energy of the middle 80% of its filled states, over all its element's atoms, and its marks are the means around their 10% and 90% points. Its count includes its share of the bonds, so a formally empty shell has one too.", "Energies are from the Fermi level, and states are counted down to −12 eV, or −17 for Ba 5p and La 5d. A shell may have gaps between its marks, so its centre is a mean and needn't be a level. Weight in a distant band can pull a mark far out, and the centre too.", "Densities of states are of both spins, and are converged to about 5%, except beside narrow peaks and in dips. Those at the Fermi level are averaged over about 0.1 eV, so beside a steep edge they take in its tail.", "The rest of the states lies in shells that aren't named, such as most elements' outer s, or in no orbital, as between the atoms. Most metals' empty p shells aren't projected on, so their neighbours' counts and shares take in part of that weight.", "The empty d shell of Ba is projected on for the shares, and not for the counts.", "The d shells of Ba and La are wide enough to take in part of the neighbours' states, so their weight in the filled states and at the Fermi level can be too high.", "The f shell of La is empty in the free atom, so its count is mixed in from other states, and its weight in the filled states and at the Fermi level depends much on the projection.", "These states are calculated without spin–orbit coupling, which would split Ba 5p and Pt 5d.", "The remaining notes are on the crystal's structure and ground state.", "r²SCAN can give a metal moments that are too large, or that the real one lacks, and can choose the wrong order."], "values": {"filled_shells": {"Ba 5p": {"electrons_per_atom": 6.0, "centre_eV": -14.78, "lower_mark_eV": -15.0, "upper_mark_eV": -14.6}, "La 5d": {"electrons_per_atom": 2.0, "centre_eV": -2.71, "lower_mark_eV": -4.3, "upper_mark_eV": -0.4}, "La 4f": {"electrons_per_atom": 0.2, "centre_eV": -2.7, "lower_mark_eV": -3.8, "upper_mark_eV": -0.3}, "Pt 5d": {"electrons_per_atom": 9.0, "centre_eV": -3.6, "lower_mark_eV": -4.1, "upper_mark_eV": -3.2}}, "states_at_the_fermi_level_per_eV_per_atom": 0.55, "mean_states_per_eV_per_atom_in_ranges_from_the_fermi_level": {"−1.5 to 0 eV": 0.71, "−0.3 to 0 eV": 0.45, "0 to 0.3 eV": 1.13, "0 to 1.5 eV": 1.72}, "shares_at_the_fermi_level_percent": {"Ba 5d": 57, "La 5d": 21, "La 4f": 3, "Pt 5d": 2, "the rest": 18}, "states_at_the_fermi_level_per_eV_per_atom_of_its_element": {"Ba 5d": 0.63, "La 5d": 0.47, "La 4f": 0.059, "Pt 5d": 0.041}}, "structure": {"origin_choice": 2, "cell": {"a": 4.262, "c": 20.261}, "sites": [["Ba", "2c", 0.25, 0.25, 0.0885], ["Ba", "2c", 0.25, 0.25, 0.7308], ["La", "2c", 0.25, 0.25, 0.4332], ["Pt", "2c", 0.25, 0.25, 0.5775]], "relaxed_in": "r²SCAN", "starting_structure": "a calculated one from the Alexandria database"}, "ground_state": {"method": "r²SCAN", "program": "our DFT code", "energy_above_hull_meV_per_atom": 4, "magnetic_order": "ferromagnetic"}, "notes_on_the_results": {"notes": ["Within 1.5 eV of the Fermi level the density of states, per eV and atom and averaged over about 0.1 eV, is highest (2.19) at +1.15 eV. Within 1.5 eV of the Fermi level it is lowest (0.44) at the lower end of that range."]}, "run_times": {"this_property": ["Our DFT code, r²SCAN single point with density of states, 2 runs (8 atoms, 192 k-points, 1,024-point k-mesh for the density of states, spin-polarised): 5.8 to 6.6 min each on 16 vCPUs (AMD EPYC).", "Of these, the runs added for the analysis of the shells (methods run: r²SCAN) used 1.8 vCPU-hours.", "Of these, the runs added for the analysis of the Fermi level (methods run: r²SCAN) used 93 vCPU-minutes.", "A calculation may also rest on runs that weren't added for it."]}}